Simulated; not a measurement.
{"formula": "K3La2CeTe6", "space_group": "C2/m", "property": "relaxed structure and formation energy", "method": {"name": "r²SCAN+rVV10", "program": "dft", "known_error": "On compounds with a large volume per atom in our tests, it missed measured formation enthalpies by 0.06 eV per atom and volumes by 1.7% on average. Its competing phases and elements may have used any of our builds. Put on one zero, their energies agreed within 0.13 meV per atom in nine of ten, but about one magnetic run in fifty ended in another state."}, "notes": ["A learned potential took the relaxation's first steps, and DFT finished it. No distortion of lower symmetry was looked for, except any that an order of spins or orbitals brings, so the crystal may be unstable against one.", "The values with spin–orbit coupling rest on a further run, with no atom moved and the spins started along c. All the others leave it out.", "The hull is built from a list of measured and predicted phases of these elements, in the same method. Most of those were relaxed by a learned potential and then loosely by DFT, which in a few left the potential's cell as it was.", "A label such as K1 counts that element's sites, in the structure's order.", "The formation energy is relative to bcc K, double hcp La, fcc Ce and trigonal Te.", "Our list of phases has no other structure of this formula, so none was compared.", "r²SCAN leaves the 4f electron of trivalent Ce at the Fermi level, which can make an insulator a metal. A partly filled 4f shell has several states in r²SCAN, and a calculation can end in one that is up to 0.1 eV per atom above the lowest.", "r²SCAN+rVV10 can choose the wrong magnetic order, or give one to a crystal that really has none.", "The moment on Ce is the spin alone, without the orbital moment, which opposes the spin and is usually larger."], "caution": "Some of these results are doubtful; see the notes after them.", "values": {"formation_energy_eV_per_atom": -1.719, "energy_above_hull_meV_per_atom": 0, "cohesive_energy_eV_per_atom": 4.27, "band_gap_eV": 1.05, "gap_is_direct": true, "least_direct_gap_eV": 1.05, "density_g_per_cm3": 4.72, "volume_Å3_per_atom": 38.15, "magnetic_order": "ferromagnetic", "kind_of_order_is_decided_in_this_method": false, "net_moment_μB_per_formula_unit": 1.0, "formation_energy_with_spin_orbit_eV_per_atom": -1.712, "band_gap_with_spin_orbit_eV": 0.99, "dimensions_of_bonding": 3, "is_polar": false, "nearest_neighbours_Å": {"Ce–Te": 3.21, "La–Te": 3.24, "K–Te": 3.51}, "neighbours": {"K1": "6 Te (4 at 3.51 and 2 at 3.53 Å) [KTe₆ octahedron, angles 83 to 97°]", "K2": "6 Te (2 at 3.51, 2 at 3.52 and 2 at 3.53 Å) [KTe₆ octahedron, angles 83 to 97°]", "La": "6 Te at 3.24 Å [LaTe₆ octahedron, angles 87 to 93°]", "Ce": "6 Te at 3.21 Å [CeTe₆ octahedron]", "Te1": "1 Ce at 3.21 Å, 2 La at 3.24 Å and 3 K (2 at 3.52 and 1 at 3.53 Å)", "Te2": "1 Ce at 3.21 Å, 2 La at 3.24 Å and 3 K (2 at 3.51 and 1 at 3.53 Å)"}, "lowest_mixture_of_other_formulas": [{"formula": "KLaTe2", "space_group": "R-3m", "share_of_atoms": 0.667, "formation_energy_eV_per_atom": -1.745, "structure_is_from": "the Materials Project"}, {"formula": "KCeTe2", "space_group": "R-3m", "share_of_atoms": 0.333, "formation_energy_eV_per_atom": -1.666, "structure_is_by_analogy": true}], "energy_above_that_mixture_meV_per_atom": 0}, "structure": {"cell": {"a": 8.092, "b": 14.016, "c": 8.512, "beta": 108.48}, "sites": [["K", "2a", 0, 0, 0], ["K", "4g", 0, 0.3328, 0], ["La", "4h", 0, 0.1666, 0.5], ["Ce", "2d", 0, 0.5, 0.5], ["Te", "4i", 0.2423, 0, 0.72], ["Te", "8j", 0.2388, 0.3345, 0.7199]], "relaxed_in": "r²SCAN+rVV10", "before_relaxation": {"source": "a calculated one from the Alexandria database", "space_group": "C2/m", "cell": {"a": 8.151, "b": 14.121, "c": 8.654, "beta": 108.29}, "sites": [["K", "2a", 0, 0, 0], ["K", "4g", 0, 0.3327, 0], ["La", "4h", 0, 0.1666, 0.5], ["Ce", "2d", 0, 0.5, 0.5], ["Te", "4i", 0.2408, 0, 0.7152], ["Te", "8j", 0.2371, 0.3345, 0.715]]}}, "notes_on_the_results": {"notes": ["Through its 6 Te, La shares edges with 3 La and 3 Ce. Through its 6 Te, Ce shares edges with 6 La. That count leaves out K.", "The magnetic order is undecided, since the lowest states are too close to rank with confidence. The spins lie 8.1 Å or more apart and hardly couple, so they would be paramagnetic at all but the lowest temperatures.", "The band gap is direct, at the zone-boundary point k = (0, 1, 0.5). Both edges of the gap belong to the majority spin. The valence bands are as high at the zone-boundary point k = (0, 1, 0), to within 0.01 eV. Here k is in the reciprocal axes of the conventional cell.", "Beside the open 4f shell of trivalent Ce, the gap in r²SCAN+rVV10 usually opens at the 4f levels, and one of this size was typically a third of HSE06's in our tests."]}, "run_times": {"relaxation_and_ground_state": ["The learned potential PET-MAD, first guess at the structure, which DFT may not use (12 atoms): 12 s on 4 vCPUs (Intel Xeon).", "r²SCAN+rVV10 single point, 5 runs (12 atoms, spin-polarised): from 63 s (24 k-points, light settings) to 2.0 min (3×3×3 k-mesh) on 4 vCPUs (Intel Xeon), summing to 6.7 min.", "r²SCAN+rVV10 single point, 5 runs (spin-polarised, light settings): from 22 s (12 atoms, 36 k-points) to 48 s (24 atoms, 12 k-points) on 16 vCPUs (Intel Xeon), summing to 3.0 min.", "r²SCAN+rVV10 relaxation, 3 runs (spin-polarised): from 1.9 min (12 atoms, 100 k-points, 2 steps) to 6.5 min (24 atoms, 50 k-points, 2 steps) on 16 vCPUs (Intel Xeon), summing to 11 min.", "r²SCAN+rVV10 single point (12 atoms, 3×3×3 k-mesh, light settings): 18 s on 4 vCPUs (Intel Xeon).", "r²SCAN+rVV10 single point, 2 runs (24 atoms, 18 k-points, spin-polarised, light settings): 25 to 34 s each on 16 vCPUs (Intel Xeon).", "r²SCAN+rVV10 single point with band energies, 3 runs (12 atoms, spin-polarised): from 81 s (16 k-points, bands at 14 k-points) to 2.3 min (100 k-points, bands at 102 k-points) on 16 vCPUs (Intel Xeon), summing to 5.3 min.", "r²SCAN+rVV10+SOC single point with band energies (12 atoms, 16 k-points, bands at 14 k-points): 2.8 min on 16 vCPUs (Intel Xeon).", "Together these used 6.7 vCPU-hours."]}}